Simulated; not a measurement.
{"material": "A free film of tetragonal (P4₂/nmc) ZrO2 with (101) faces, 3 layers of cations thick, at its crystal's own lattice, with 4 × (H2O taken up) on each face of the cell", "series": ["A free film of tetragonal (P4₂/nmc) ZrO2 with (101) faces, 3 layers of cations thick, at its crystal's own lattice, with both faces ended alike. What changes is the ending.", "A free film of tetragonal (P4₂/nmc) ZrO2 with (101) faces, at its crystal's own lattice, with 4 × (H2O taken up) on each face of the cell. What changes is the thickness.", "A free film of a compound in the phase tetragonal (P4₂/nmc) with (101) faces, 3 layers of cations thick, at its crystal's own lattice, with 4 × (H2O taken up) on each face of the cell. What changes is the compound.", "A free film of ZrO2 with faces that come from the fluorite cube's {111}, 3 layers of cations thick, at its crystal's own lattice, with 4 × (H2O taken up) on each face of the cell. What changes is the phase and its face."], "method": "Plane-wave PAW DFT in VASP 6.6.1, with static nuclei and a 600 eV cutoff, on a neutral periodic film of Zr12O32H16 with 14 Å of vacuum and a dipole correction. It was cut from the crystal's r²SCAN+rVV10 structure (indexed on a cell of 3.595, 3.595 and 5.204 Å at 90.0°, 90.0° and 90.0°), with a face of 7.189 × 7.275 Å at 60.4°. Energies are on a 1×2 k-mesh that is shifted off Γ. Levels are on a 2×2 one with Γ, which can miss a band's edge, and so are HSE06's energies, as differences from r²SCAN+rVV10's. One-shot HSE06 is HSE06's energy and levels on r²SCAN+rVV10's orbitals, without self-consistency. There is no vibrational energy, substrate or electrode. The learned potential PET-MAD, with an electrostatic term of ours, relaxed 723 arrangements of a face on 1 cut of the crystal, with the inside held, and then 48 whole films. It also relaxed 13 starts made from the forms that like films take at another thickness or strain, in a smaller cell or in a like compound. With steps from PET-MAD, r²SCAN+rVV10 relaxed 3 structures, and this is the lowest that keeps the phase. The others ended -0.02 and +0.20 eV from it. No larger cell was searched, and no other phase unless this film or a like one fell into it. Every atom was free, with no symmetry. The other functionals' values are single points on that structure and on its crystal's. By our own marks, a film keeps its phase if at most a twentieth of its middle layers' bonds break, as few are new, and as vectors they lie within 0.3 Å of the crystal's on average, and keep 40% of the differences between their lengths. A bond that moves by over 1.2 Å counts as broken.", "known_errors": ["r²SCAN+rVV10's adsorption energies of water, with no vibrations, against 10 heats measured on oxides' powders: 39% off on average (our mark is 25%), and 10 are too large in size; the changes between them are 59% off (mark 50%), and 26 of 33 go the right way. This missed our marks.", "r²SCAN+rVV10's adsorption energies of water and ammonia, with no vibrations, against 6 from thermal desorption off single faces of TiO2 and MgO: 24% off on average (our mark is 25%), and 5 are too large in size; the changes between them are 40% off (mark 50%), and 6 of 6 go the right way. This met our marks.", "r²SCAN+rVV10's surface energies with water, against 7 measured on powders: 62% off on average (our mark is 25%), and 0 are too large in size; the changes between them are 92% off (mark 50%), and 13 of 17 go the right way. This missed our marks.", "The crystals' ionisation energies in HSE06, one-shot or self-consistent, against 9 from photoemission on oxides and GaN: 7% off on average (our mark is 10%), and 3 are too large in size; the changes between them are 71% off (mark 50%), and 24 of 27 go the right way. This missed our marks.", "A search with twice the effort, from another seed, found a lower form, by over 0.02 J/m², in 3 of 34 films with an ending or moved ions that keep their phase. The largest gain was 0.09 J/m², or 8% of their mean surface energy.", "The records give the forms so found, but a film with no such start may have missed as much.", "With hydrogen on the faces, the levels depend on which of several nearly tied arrangements is lowest. In 33 of our first 94 watered films with several forms, those within 0.1 eV of each other differed by over 0.5 eV in the vacuum's step, and by up to 1.9 eV, or 30% of an ionisation energy.", "In PBEsol, Quantum ESPRESSO's energies for each area differ from VASP's by 1.1% on average, in 82 of our bare films.", "On average over the 319 of our bare ZrO2 films that had both, one-shot HSE06 differs from self-consistent HSE06 by 0.2% in the energy for each area, +0.05 eV (+0.6%) in the ionisation energy and +0.12 eV (+2.4%) in the gap."], "thickness_at_the_crystal's_density_nm": 0.89, "r²SCAN+rVV10_phase": "Of the 64 bonds that its middle has as cut, it has broken 0, and it has made 0 new. As vectors they lie 0.12 Å from the crystal's, and have 122% of the differences between their lengths. The coordination there is 6.4. So it keeps its phase.", "energies": {"about": "The film's energy over that of its crystal and the gases, for the area of its two faces, so it's their mean. The cell takes up 8 H2O, as free molecules at 0 K.", "surface_energy_J_per_m2": {"r²SCAN+rVV10": -0.305, "r²SCAN": -0.331, "PBEsol": -0.345, "LDA": -0.655, "one-shot HSE06": -0.185, "HSE06": -0.19}, "the_compound's_usual_phase": "monoclinic (P2₁/c)", "the_film's_energy_over_that_phase's_crystal_and_the_gases_meV_per_cation": {"r²SCAN+rVV10": -83.3, "r²SCAN": -77.0, "PBEsol": -84.5, "LDA": -255.2, "one-shot HSE06": 9.1, "HSE06": 5.7}, "its_own_crystal's_part_of_that_meV_per_cation": {"r²SCAN+rVV10": 60.9, "r²SCAN": 79.8, "PBEsol": 78.7, "LDA": 54.7, "one-shot HSE06": 96.6, "HSE06": 95.3}, "coverage": "8.80 × (H2O taken up) per nm²", "energy_of_the_change_from_the_bare_film_eV": {"for": "each (H2O taken up)", "r²SCAN+rVV10": -1.243, "r²SCAN": -1.106, "PBEsol": -1.083, "LDA": -1.463, "one-shot HSE06": -0.947, "HSE06": -0.949, "methods_agree_on_the_sign": "yes"}}, "r²SCAN+rVV10_stress": {"about": "The film's stress beyond its crystal's, as the mean of its two faces. It's positive where a face would shrink, and x is along the cell's first axis.", "surface_stress_N_per_m": {"xx": -1.26, "yy": 0.97, "xy": 0.0}}, "levels_eV": {"the_top's_vacuum_over_the_bottom's": {"r²SCAN+rVV10": -0.01, "r²SCAN": -0.01, "PBEsol": -0.01, "LDA": -0.01, "HSE06": -0.01}, "about_the_edges": "Against the vacuum beside each face. The film's own edges are its last filled and first empty levels, wherever in the film they lie. The crystal's edges are those of the bulk, placed by the mean potential at the middle layers' cations, so they leave out surface states and confinement.", "the_film's_own_edges": {"r²SCAN+rVV10": {"top": {"ionisation_energy": 5.98, "electron_affinity": 1.07}, "bottom": {"ionisation_energy": 5.99, "electron_affinity": 1.08}, "gap": 4.91}, "one-shot HSE06": {"top": {"ionisation_energy": 6.71, "electron_affinity": 0.95}, "bottom": {"ionisation_energy": 6.71, "electron_affinity": 0.96}, "gap": 5.76}, "HSE06": {"top": {"ionisation_energy": 6.67, "electron_affinity": 1.0}, "bottom": {"ionisation_energy": 6.68, "electron_affinity": 1.01}, "gap": 5.67}}, "the_crystal's_edges": {"r²SCAN+rVV10": {"top": {"ionisation_energy": 5.91, "electron_affinity": 1.33}, "bottom": {"ionisation_energy": 5.92, "electron_affinity": 1.33}, "gap": 4.59}, "one-shot HSE06": {"top": {"ionisation_energy": 6.63, "electron_affinity": 0.84}, "bottom": {"ionisation_energy": 6.64, "electron_affinity": 0.85}, "gap": 5.79}, "HSE06": {"top": {"ionisation_energy": 6.61, "electron_affinity": 0.91}, "bottom": {"ionisation_energy": 6.62, "electron_affinity": 0.92}, "gap": 5.7}}, "change_in_the_crystal's_ionisation_energy_from_the_bare_film_as_the_faces'_mean": {"r²SCAN+rVV10": -1.68, "one-shot HSE06": -1.68, "HSE06": -1.66, "methods_agree_on_the_sign": "yes"}}, "r²SCAN+rVV10_structure": {"about": "Coordinations are Hoppe's effective ones, with their weighted bond lengths. An anion's charge is Bader's, with its hydrogens'. A face's anions are those down to 1.2 Å under its outer layer of cations.", "space_group_within_0.05_A": "P2_1/m", "its_cut_leaves_two_like_faces": true, "the_crystal": {"coordination": 6.7, "bond_A": 2.156, "bader_charge_e": 2.69, "anions": ["8 O on 4 cations at 2.23 Å, -1.34 e"]}, "layers_of_cations_from_the_top": {"coordination": [6.0, 6.4, 6.0], "bond_A": [2.128, 2.148, 2.128], "bader_charge_e": [2.69, 2.69, 2.69]}, "spacings_between_them_A": [3.003, 3.003], "their_changes_from_the_crystal's_percent": [1.5, 1.5], "each_face's_anions_and_any_foreign_ones_inside": {"top": ["2 O on 3 cations at 2.08 Å, -1.29 e", "4 O on 4 cations at 2.25 Å, -1.33 e", "2 OH on 1 cation at 2.13 Å, -0.70 e", "2 OH on 3 cations at 2.37 Å, -0.72 e", "2 OH2 on 1 cation at 2.44 Å, -0.02 e"], "bottom": ["2 O on 3 cations at 2.08 Å, -1.29 e", "4 O on 4 cations at 2.25 Å, -1.33 e", "2 OH on 1 cation at 2.13 Å, -0.70 e", "2 OH on 3 cations at 2.37 Å, -0.72 e", "2 OH2 on 1 cation at 2.44 Å, -0.02 e"]}, "cell_A": [[7.189, 0.0, 0.0], [3.595, 6.325, 0.0], [0.0, 0.0, 25.7]], "fractional_positions": {"H": "0.4445 0.1115 0.7278; 0.9445 0.1115 0.7278; 0.7511 0.7879 0.7089; 0.9612 0.7881 0.7089; 0.4612 0.7881 0.7089; 0.2511 0.7880 0.7089; 0.5895 0.3216 0.6934; 0.0895 0.3216 0.6934; 0.0108 0.9787 0.3066; 0.5108 0.9787 0.3066; 0.3492 0.5123 0.2911; 0.8492 0.5123 0.2911; 0.6389 0.5125 0.2910; 0.1388 0.5125 0.2910; 0.1556 0.1888 0.2722; 0.6556 0.1888 0.2722", "O": "0.9059 0.6887 0.7053; 0.4059 0.6887 0.7053; 0.4979 0.0045 0.7013; 0.9979 0.0045 0.7013; 0.6015 0.2974 0.6564; 0.1015 0.2974 0.6564; 0.6365 0.7275 0.6282; 0.1365 0.7275 0.6282; 0.7664 0.9676 0.5933; 0.2664 0.9676 0.5933; 0.8172 0.3660 0.5825; 0.3172 0.3660 0.5825; 0.9448 0.6109 0.5348; 0.4448 0.6109 0.5348; 0.9834 0.0337 0.5212; 0.4833 0.0337 0.5212; 0.1168 0.2669 0.4788; 0.6168 0.2669 0.4788; 0.1554 0.6896 0.4651; 0.6554 0.6896 0.4651; 0.2829 0.9345 0.4175; 0.7829 0.9345 0.4175; 0.3337 0.3330 0.4067; 0.8337 0.3330 0.4067; 0.9638 0.5730 0.3718; 0.4638 0.5730 0.3718; 0.4988 0.0030 0.3436; 0.9987 0.0031 0.3436; 0.1022 0.2959 0.2987; 0.6022 0.2959 0.2986; 0.1944 0.6118 0.2947; 0.6944 0.6118 0.2947", "Zr": "0.4630 0.0744 0.6204; 0.9630 0.0744 0.6204; 0.4535 0.5935 0.6133; 0.9535 0.5935 0.6133; 0.3037 0.3929 0.5022; 0.8037 0.3929 0.5022; 0.2964 0.9076 0.4978; 0.7964 0.9076 0.4978; 0.1468 0.7070 0.3867; 0.6468 0.7070 0.3867; 0.1372 0.2261 0.3795; 0.6372 0.2261 0.3795"}}, "run_times": ["a crystal's r²SCAN+rVV10 relaxation in VASP, with steps from PET-MAD, 2 runs (12 atoms): 274 to 305 s each on 16 vCPUs (AMD EPYC).", "a search of the faces with the learned potential PET-MAD, 5 runs (36 to 60 atoms): 174 to 990 s each on 16 vCPUs (AMD EPYC, Intel Xeon).", "a film's r²SCAN+rVV10 relaxation in VASP, with steps from PET-MAD, 7 runs (36 to 60 atoms): 279 to 906 s each on 16 vCPUs (AMD EPYC, Intel Xeon).", "relaxations with the learned potential PET-MAD, 5 runs (36 to 60 atoms): 47 to 113 s each on 8 vCPUs (AMD EPYC, Intel Xeon).", "a film's single points in VASP, in r²SCAN+rVV10, r²SCAN, PBEsol and the LDA, with Bader's charges by critic2, 2 runs (36 to 60 atoms): 420 to 670 s each on 16 vCPUs (AMD EPYC).", "a film's one-shot HSE06 single point in VASP, after one in r²SCAN+rVV10, 2 runs (36 to 60 atoms): 412 to 1,344 s each on 16 vCPUs (AMD EPYC, Intel Xeon).", "a film's HSE06 single point in VASP, after one in r²SCAN+rVV10, 2 runs (36 to 60 atoms): 2,520 to 5,427 s each on 32 vCPUs (AMD EPYC, Intel Xeon).", "a crystal's single points in VASP, in r²SCAN+rVV10, r²SCAN, PBEsol and the LDA, with Bader's charges by critic2 (12 atoms): 263 s on 8 vCPUs (AMD EPYC).", "a crystal's one-shot HSE06 single point in VASP, after one in r²SCAN+rVV10, 3 runs (12 atoms): 183 to 312 s each on 8 vCPUs (AMD EPYC).", "a crystal's HSE06 single point in VASP, after one in r²SCAN+rVV10, 3 runs (12 atoms): 952 to 1,488 s each on 32 vCPUs (AMD EPYC).", "a crystal's single points in VASP, in r²SCAN+rVV10, r²SCAN, PBEsol and the LDA, with Bader's charges by critic2, 2 runs (12 atoms): 155 to 179 s each on 16 vCPUs (AMD EPYC).", "a molecule's r²SCAN+rVV10 relaxation in VASP, and its single points in the other functionals (3 atoms): 457 s on 16 vCPUs (AMD EPYC)."]}